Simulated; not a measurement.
{"property": "core-level binding energies and their shifts (XPS)", "surface": "hydroxylated monoclinic ZrO₂(-111), with 4.5 bridging OH per nm²", "species": "PCl3 (phosphorus trichloride), after a reaction on the surface. It is split into ClP (bonded to the surface's O) and 2 × Cl (bonded to the surface's Zr). Within the adsorbate 2 P–Cl bonds opened. Within the slab 1 Zr–O bond opened.", "structure_from": "r²SCAN+rVV10 in our DFT code relaxed it, after a search with a learned potential. That search was for the whole adsorbate and met this product on the way, so other products may lie lower, and the barrier to it wasn't calculated. In that functional it lies at -2.08 eV from the clean slab and the free adsorbate.", "series": ["Core levels of the products of the adsorption of the compounds MCl3 on hydroxylated monoclinic ZrO₂(-111), with 4.5 bridging OH per nm², changing the central atom M", "Core levels of the products of the adsorption of PCl3 on hydroxylated crystalline oxides, changing the oxide"], "slab": "The slab was cut from the bulk crystal, with 3 trilayers, of which the lowest is held. Water was split on it, at places that were sought with the learned potential PET-MAD and ranked in r²SCAN+rVV10. Its back has the same ending, which is held too. Here its cell has 12 H, 78 O, 36 Zr, P and 3 Cl in all, on 1.33 nm², which makes 0.75 of the added species per nm². Every OH bridges two Zr, whereas half of those on the like face of HfO₂ are terminal, so the two differ in their sites as well as their cation.", "definition": "A binding energy is the energy that takes one electron out of that atom's core shell, with the other electrons relaxed and the nuclei held, as in the main line of an X-ray photoelectron spectrum (XPS). It counts from the clean face's vacuum level, with the substrate's own lines held where they are on the clean face, as spectra are aligned in practice. A measured spectrum counts from the sample's Fermi level, and so lies several eV lower, so it's the distances between the lines here, the substrate's included, that compare with one. A shift is this line less the other, so that a positive one is a higher binding energy. Its initial-state part is the change in the depth of the shell's Kohn–Sham level without a hole, and its final-state part is the rest, which is negative where the hole is better screened. Satellites, multiplets and vibrations are left out.", "method": "Plane-wave PAW DFT in VASP 6.6.1, in r²SCAN, HSE06 and PBEsol, all on that one structure, with a cutoff of 450 eV, real-space projectors, Gaussian smearing of 0.05 eV, the Γ point, and the Coulomb kernel cut off across the vacuum. The PAW files are H, O, Zr_sv, P_GW and Cl_GW. Each energy is the difference of two self-consistent total energies, with and without the hole (ΔSCF). The hole is spherical and has no spin, and the rest of the core is frozen. The runs have no spin. The electron leaves the slab. Our own classical correction turns the thin slab, with a hole in every cell, into a thick solid with one hole. It treats the hole as a charge in a layered dielectric (after Komsa and Pasquarello, Phys. Rev. Lett. 110, 095505, 2013), whose permittivity is the slab's own answer to a field in r²SCAN. With a hole the bands' fillings are held, with few or no empty bands, so VASP's warnings of too few bands and of their order are expected. The energy is minimised until a step gains under 3 meV, or for at most 16 steps (twice, if those still gain over 30), in PBEsol from the ground state's orbitals, and then in each other functional from the last one's. That aims at the state which grows out of the ground state, though where the hole pulls an empty level down, electrons can drift into it. Charges are Bader's, from critic2, and count the hole's own. They're only a rough guide to a shift, since a hole makes its atom's basin swell, and the border between two atoms of one element moves easily. So a species' gain of Bader electrons overstates what the hole draws from the slab, most of all where its atom is bonded to the surface. A bond here is a distance within about 0.4 Å of the sum of two covalent radii.", "scale": "The calculation gives only differences, so each functional is made to match one measured line of each element, which no shift depends on: P 2p3/2 at 137.04 eV in PH3 gas (our estimate from the 136.87 eV of Perry et al., 1974, on a later calibration); Cl 2p3/2 at 207.39 eV in HCl gas (as given by Beach, 1985); Zr 3d5/2 at 178.8 eV from the Fermi level in zirconium (as given by the X-Ray Data Booklet), with HSE06 made to match r²SCAN on ZrCl4 gas instead; O 1s at 539.9 eV in H2O gas (as given by Ozaki et al., 2016). ", "known_errors": "Our lab check was on OH, water and small molecules on oxides, half of them on TiO₂. r²SCAN missed 14 measured shifts between two lines of one element in one sample by 0.30 eV on average, or 11% of their mean size (HSE06 by 0.31 eV and PBEsol by 0.29 eV), and by 1.1 at most, and had the right sign in 14 of the 14 of 0.2 eV or more. It missed 4 distances between lines of unlike elements by 0.34 eV on average, or 0.16% (HSE06 by 0.26 eV and PBEsol by 0.53 eV), and by 0.5 at most. That met our own marks. It had no case like this one, with such a species on this sort of substrate, so these values' errors may be larger. A transition metal's own line in a compound is less sure: r²SCAN missed 6 measured shifts of Ti, Cr, Fe and Co between gases by 0.45 eV on average, or 18% (HSE06 by 0.30 eV). The scale of Zr is set in a metallic crystal, and carries over to other materials less well. On such scales r²SCAN's binding energies of gases were off from measurements by -0.1 to +0.1 eV for Sn, -1.2 to -0.3 eV for Ti, -1.1 to -0.3 eV for Cr, +0.3 to +0.4 eV for Fe and +0.2 to +0.9 eV for Co (at most 0.3%), and no other element was tested. A distance between such a line and another element's has that error too, and shifts between like compounds should be surer. On the molecules by which we chose the PAW files, r²SCAN's shifts differed on average from those of all-electron PySCF, whose whole core relaxes, by 0.25 eV for P (7%; 6 molecules; 0.10 eV in the final-state part alone), 0.09 eV for Cl (3%; 7 molecules; 0.03 eV in the final-state part alone), 0.05 eV for Zr (2%; 4 molecules; 0.05 eV in the final-state part alone) and 0.03 eV for O (2%; 8 molecules; 0.05 eV in the final-state part alone). In tests on a few insulators and semiconductors, a line moved by 0.03 eV on average and 0.16 at most with the holes twice as far apart, at the same coverage (21 holes, in PBEsol); by 0.03 eV on average and 0.10 at most with a thicker slab (9 holes, in PBEsol); by 0.01 eV on average and 0.08 at most with a finer k-mesh (15 holes, in PBEsol); by 0.03 eV on average and 0.13 at most with a cutoff of 600 eV and exact projectors (9 holes, in r²SCAN). Between our thin slabs of one compound, the distance of the substrate's own lines from each other varies by up to about 0.4 eV (0.7 in SrTiO₃). No shift of a surface species from a free molecule was checked against measurements, and such a one also has the error of the face's vacuum level. The lines are for this coverage, and include the field of the species in the other cells. In three PBEsol tests outside metals, a quarter of the coverage moved a line by 0.14 to 0.37 eV, or 14 to 27% of the species' change to the vacuum level. A line also depends on its structure: bonds 0.02 Å shorter moved one molecule's Hf 4f by 0.22 eV.", "substrate": {"about": "Its own lines are of a hole on one atom near the clean slab's middle, which is only 5 Å under its outermost atoms, moved by their initial-state shifts to the mean of that element's atoms there.", "binding_energy_eV": {"Zr 3d5/2": {"r²SCAN": 186.1, "HSE06": 186.12, "PBEsol": 185.78}, "O 1s": {"r²SCAN": 534.66, "HSE06": 534.63, "PBEsol": 534.83}}, "standard_deviation_of_those_atoms'_levels_in_r²SCAN_eV": {"Zr": 0.05, "O": 0.22}, "electronic_permittivity_in_the_slab's_middle_in_r²SCAN": 4.9, "change_of_the_vacuum_level_from_the_clean_face's_in_r²SCAN_eV": 0.82}, "lines": [{"line": "P 2p3/2", "atom": "P1", "which_is": "P in ClP, bonded to Cl, and to 2 O of the surface", "atoms_like_it_with_itself": 1, "bond_lengths_ang": {"Cl": [2.21], "surface O": [1.63, 1.74]}, "height_over_the_clean_face's_outermost_heavy_atom_ang": 1.0, "binding_energy_eV": {"r²SCAN": 137.46, "HSE06": 137.78, "PBEsol": 137.31}, "shifts": [{"from": "free PCl3's P bonded to 3 Cl", "eV": {"r²SCAN": -2.4, "HSE06": -2.22, "PBEsol": -2.42}, "initial-state_part_in_r²SCAN_eV": -1.04, "final-state_part_in_r²SCAN_eV": -1.36}], "in_r²SCAN": {"bader_charge_without_and_with_the_hole_e": [1.92, 1.66], "species'_gain_of_bader_electrons_with_the_hole": 0.71, "correction_for_the_hole's_images_already_included_eV": 2.51}}, {"line": "Cl 2p3/2", "atom": "Cl2", "which_is": "Cl, bonded to Zr of the surface", "atoms_like_it_with_itself": 2, "bond_lengths_ang": {"surface Zr": [2.62]}, "height_over_the_clean_face's_outermost_heavy_atom_ang": 1.0, "binding_energy_eV": {"r²SCAN": 202.09, "HSE06": 202.09, "PBEsol": 202.21}, "shifts": [{"from": "free PCl3's Cl bonded to P", "eV": {"r²SCAN": -4.3, "HSE06": -4.31, "PBEsol": -4.17}, "initial-state_part_in_r²SCAN_eV": -2.85, "final-state_part_in_r²SCAN_eV": -1.45}], "in_r²SCAN": {"bader_charge_without_and_with_the_hole_e": [-0.7, 0.02], "species'_gain_of_bader_electrons_with_the_hole": 0.23, "range_of_the_like_atoms'_initial-state_shifts_from_this_one_eV": [0.0, 0.25], "correction_for_the_hole's_images_already_included_eV": 2.51}}, {"line": "Cl 2p3/2", "atom": "Cl3", "which_is": "Cl in ClP, bonded to P", "atoms_like_it_with_itself": 1, "bond_lengths_ang": {"P": [2.21]}, "hydrogen_bonds": ["accepted from O, 2.01 Å from the H"], "height_over_the_clean_face's_outermost_heavy_atom_ang": 1.6, "binding_energy_eV": {"r²SCAN": 203.42, "HSE06": 203.44, "PBEsol": 203.44}, "shifts": [{"from": "free PCl3's Cl bonded to P", "eV": {"r²SCAN": -2.97, "HSE06": -2.96, "PBEsol": -2.95}, "initial-state_part_in_r²SCAN_eV": -1.47, "final-state_part_in_r²SCAN_eV": -1.5}], "in_r²SCAN": {"bader_charge_without_and_with_the_hole_e": [-0.56, 0.08], "species'_gain_of_bader_electrons_with_the_hole": 0.23, "correction_for_the_hole's_images_already_included_eV": 2.59}}, {"line": "Zr 3d5/2", "atom": "Zr4", "which_is": "surface Zr bonded to 6 O, and to Cl of the species", "atoms_like_it_with_itself": 2, "bond_lengths_ang": {"O": [2.06, 2.07, 2.11, 2.11, 2.32, 2.37], "species Cl": [2.62]}, "height_over_the_clean_face's_outermost_heavy_atom_ang": -1.5, "binding_energy_eV": {"r²SCAN": 186.27, "HSE06": 186.29, "PBEsol": 185.94}, "shifts": [{"from": "the substrate's own line", "eV": {"r²SCAN": 0.16, "HSE06": 0.17, "PBEsol": 0.16}, "initial-state_part_in_r²SCAN_eV": 0.13, "final-state_part_in_r²SCAN_eV": 0.03}], "in_r²SCAN": {"bader_charge_without_and_with_the_hole_e": [2.64, 2.67], "range_of_the_like_atoms'_initial-state_shifts_from_this_one_eV": [0.0, 0.07], "correction_for_the_hole's_images_already_included_eV": 2.28}}, {"line": "O 1s", "atom": "O5", "which_is": "surface O bonded to 3 Zr, and to P of the species", "atoms_like_it_with_itself": 1, "bond_lengths_ang": {"Zr": [2.34, 2.37, 2.63], "species P": [1.63]}, "height_over_the_clean_face's_outermost_heavy_atom_ang": -0.6, "binding_energy_eV": {"r²SCAN": 536.44, "HSE06": 536.47, "PBEsol": 536.47}, "shifts": [{"from": "the substrate's own line", "eV": {"r²SCAN": 1.78, "HSE06": 1.84, "PBEsol": 1.64}, "initial-state_part_in_r²SCAN_eV": 1.36, "final-state_part_in_r²SCAN_eV": 0.42}], "in_r²SCAN": {"bader_charge_without_and_with_the_hole_e": [-1.49, -0.9], "correction_for_the_hole's_images_already_included_eV": 2.42}}, {"line": "O 1s", "atom": "O6", "which_is": "surface O bonded to H and Zr, and to P of the species", "atoms_like_it_with_itself": 1, "bond_lengths_ang": {"H": [0.96], "Zr": [2.35], "species P": [1.74]}, "height_over_the_clean_face's_outermost_heavy_atom_ang": 0.5, "binding_energy_eV": {"r²SCAN": 537.78, "HSE06": 537.79, "PBEsol": 537.71}, "shifts": [{"from": "the substrate's own line", "eV": {"r²SCAN": 3.11, "HSE06": 3.15, "PBEsol": 2.88}, "initial-state_part_in_r²SCAN_eV": 1.98, "final-state_part_in_r²SCAN_eV": 1.13}], "in_r²SCAN": {"bader_charge_without_and_with_the_hole_e": [-1.39, -0.85], "correction_for_the_hole's_images_already_included_eV": 2.49}}], "agreement_of_the_functionals": {"shifts_whose_sign_they_agree_on": 6, "shifts_whose_sign_they_disagree_on": 0, "their_mean_span": "0.14 eV, or 6% of the shifts' mean size"}, "clean_face's_top_atoms'_binding_energies_in_r²SCAN_eV": ["O bonded to H and 2 Zr, 0.0 Å deep: 535.68", "O bonded to H and 2 Zr, 0.3 Å deep: 536.22", "Zr bonded to 7 O, 1.2 Å deep: 186.55", "O bonded to 3 Zr, 1.2 Å deep: 534.07", "Zr bonded to 6 O, 1.7 Å deep: 185.88", "O bonded to 4 Zr, 2.6 Å deep: 534.58", "Zr bonded to 7 O, 2.0 Å deep: 186.24", "O bonded to 3 Zr, 1.8 Å deep: 534.34", "O bonded to 3 Zr, 2.8 Å deep: 534.17"], "structure": {"about": "In Å, with z along the outward normal. The atoms with lines are numbered, and the rest of the species and the slab's nearest atoms follow.", "cell_ang": [[11.97, 0.0, 0.0], [-4.981, 11.115, 0.0], [0.0, 0.0, 22.0]], "atoms": ["P1 0.00 0.00 0.00", "Cl2 1.88 -2.11 0.00", "Cl3 -1.41 -1.60 0.54", "Zr4 1.05 -2.27 -2.48", "O5 0.33 -0.19 -1.59", "O6 -1.28 1.04 -0.56", "Cl 1.50 2.35 0.31", "H -1.83 1.45 0.12", "H -2.76 -2.41 -0.71", "O -0.28 -3.75 -1.96", "O 2.96 -1.59 -2.93", "O 0.95 -2.59 -4.56", "O 2.22 -4.02 -2.37", "O -1.03 -1.63 -3.29", "Zr -1.62 0.32 -2.76", "H 3.31 0.80 -0.46", "Zr 1.60 2.02 -2.23", "H 4.42 -1.75 -0.57", "O -0.23 1.82 -3.47", "O -2.69 2.13 -2.79", "O 3.21 0.81 -1.42", "O 0.41 3.80 -2.00", "O -3.28 -2.92 -1.36", "O -3.48 -0.26 -2.28", "O 2.93 3.51 -2.37", "Zr 4.15 -3.37 -2.79", "O 4.99 -2.33 -1.10", "O 2.50 1.05 -3.83", "Zr 0.72 -5.63 -2.28", "Zr -2.08 -3.66 -3.02", "Zr -0.76 -1.62 -5.43"]}, "run_times": ["the ground state of a slab in VASP, in PBEsol and then r²SCAN and then HSE06, with its answer to a field (130 atoms): 2,466 s on 16 vCPUs (Intel Xeon).", "a core hole of a slab in VASP, in PBEsol and then r²SCAN and then HSE06, 6 runs (130 atoms): 1,555 to 2,634 s each on 16 vCPUs (AMD EPYC, Intel Xeon)."]}